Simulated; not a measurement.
{"formula": "HfAuZn", "space_group": "P6_3/mmc", "property": "orbital make-up of the electronic states", "method": {"name": "r²SCAN, with Löwdin's projections of the states", "program": "our DFT code", "known_error": "In our tests on 61 crystals, our DFT code and VASP agreed within 0.05 eV on a centre and 1 point on a share nine times in ten, but another choice of orbitals often changes a share by 10 to 60% of itself, and typically moves a centre by 0.1 eV, or by 0.3 for an early metal's d and 0.7 for a metal's p."}, "notes": ["Our DFT code projects the states on free atoms' orbitals, made orthogonal by Löwdin's method, and our own script averages over energy, so counts and shares are approximate.", "A shell's centre is the mean energy of the middle 80% of its filled states, over all its element's atoms, and its marks are the means around their 10% and 90% points. Its count includes its share of the bonds, so a formally empty shell has one too.", "In our tests against measurement (in arXiv:1505.05245 and arXiv:2007.11150), r²SCAN put the d states of Zn and Cd 1.6 to 3.2 eV too high.", "Energies are from the Fermi level, and states are counted down to −12 eV, or −17 for Hf 5d and Zn 3d. A shell may have gaps between its marks, so its centre is a mean and needn't be a level. Weight in a distant band can pull a mark far out, and the centre too.", "Densities of states are of both spins, and are converged to about 5%, except beside narrow peaks and in dips. Those at the Fermi level are averaged over about 0.1 eV, so beside a steep edge they take in its tail.", "The rest of the states lies in shells that aren't named, such as most elements' outer s, or in no orbital, as between the atoms. Most metals' empty p shells aren't projected on, so their neighbours' counts and shares take in part of that weight.", "These states are calculated without spin–orbit coupling, which would split Au 5d and Hf 5d."], "values": {"filled_shells": {"Hf 5d": {"electrons_per_atom": 3.4, "centre_eV": -2.51, "lower_mark_eV": -6.7, "upper_mark_eV": -0.3}, "Au 5d": {"electrons_per_atom": 9.6, "centre_eV": -5.46, "lower_mark_eV": -7.0, "upper_mark_eV": -4.3}, "Zn 3d": {"electrons_per_atom": 9.9, "centre_eV": -7.68, "lower_mark_eV": -7.9, "upper_mark_eV": -6.7}}, "states_at_the_fermi_level_per_eV_per_atom": 0.51, "mean_states_per_eV_per_atom_in_ranges_from_the_fermi_level": {"−1.5 to 0 eV": 0.54, "−0.3 to 0 eV": 0.53, "0 to 0.3 eV": 0.48, "0 to 1.5 eV": 0.45}, "shares_at_the_fermi_level_percent": {"Hf 5d": 60, "Au 5d": 6, "Zn 3d": 1, "the rest": 33}, "states_at_the_fermi_level_per_eV_per_atom_of_its_element": {"Hf 5d": 0.93, "Au 5d": 0.089, "Zn 3d": 0.011}}, "structure": {"cell": {"a": 4.522, "c": 5.845}, "sites": [["Hf", "2a", 0, 0, 0], ["Au", "2c", "1/3", "2/3", 0.25], ["Zn", "2d", "1/3", "2/3", 0.75]], "relaxed_in": "r²SCAN", "starting_structure": "a calculated one from the Alexandria database"}, "ground_state": {"method": "r²SCAN", "program": "our DFT code", "energy_above_hull_meV_per_atom": 20, "magnetic_order": "none"}, "notes_on_the_results": {"notes": ["Within 1.5 eV of the Fermi level the density of states, per eV and atom and averaged over about 0.1 eV, is highest (0.67) at −1.20 eV. It stays above half of that from −1.88 to +0.97 eV, which reaches beyond those 1.5 eV. Within 1.5 eV of the Fermi level it is lowest (0.28) at +1.10 eV.", "The remaining notes are on the crystal's structure and ground state.", "The crystal lies 20 meV per atom above another structure of this formula, one from OQMD in space group P-62m."]}, "run_times": {"this_property": ["Our DFT code, r²SCAN single point with density of states (6 atoms, 486 k-points, 3,179-point k-mesh for the density of states): 67 s on 4 vCPUs (Intel Xeon)."]}}